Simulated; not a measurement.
{"formula": "ZnInPS", "space_group": "R3m", "property": "doping limits", "method": {"name": "r²SCAN supercells of the charged native defects, at one k-point, corrected for their size, and set against HSE06's band edges", "program": "VASP 6.6.1, with our DFT code for the band edges and the permittivity, and pydefect 0.10.1 for the correction", "known_error": "Where two crystals' limits differed by 0.75 eV or more, the one with the lower value had reached the higher measured carrier density in 26 of 26 p-type pairs, mostly against three oxides, and 36 of 47 n-type ones, and in wide gaps the limits can be too hopeful by 0.7 eV or more."}, "notes": ["The limits are from vacancies of Zn, In, P and S; interstitial Zn, In, P and S; the antisites S on P, S on Zn, S on In, P on Zn, P on In, Zn on S, Zn on P, In on S, In on Zn, P on S, Zn on In and In on P. Net charges are in brackets, with any spin. With its electrons paired, each is taken at its usual charges, or, if it has none, at growing charges of both signs, up to one that is too great for it, and beyond 4 only as far as its ions' full charges lead. Unpaired electrons are tried where one of those states has a level for them. A listed state needn't be the defect's stable one anywhere in the gap, and at a high charge may include carriers that the host traps beside it. The supercell has 48 atoms, and its images lie 10.6 Å apart. There, at one mean-value k-point, away from Γ, VASP relaxed 115 defect structures with PBEsol, and then, with r²SCAN, each defect's best at each charge that it held. A relaxation stops, often at its first step in the second functional, once it is predicted to gain under 4 meV more in the first or 8 meV in the second, and that gain is counted. One that runs out of steps may have up to 50 meV left. The size correction (after Kumagai and Oba) uses a static permittivity of 10.3 to 11.5 by axis.", "A limit is the Fermi level at which the first of these native defects costs nothing, and says nothing of whether a dopant dissolves or is shallow.", "The remaining notes are on the crystal's structure and ground state.", "The gap in r²SCAN is typically 20 to 30% too narrow, by our tests."], "caution": "Some of these results are doubtful; see the notes after them.", "structure": {"cell": {"a": 4.033, "c": 19.538}, "sites": [["Zn", "3a", 0, 0, 0], ["In", "3a", 0, 0, 0.4977], ["P", "3a", 0, 0, 0.1196], ["S", "3a", 0, 0, 0.6279]], "relaxed_in": "r²SCAN", "starting_structure": "a calculated one from the Alexandria database"}, "values": {"host_band_gap_eV": 1.69, "p_type_limit_above_valence_band_eV": 0.26, "n_type_limit_below_conduction_band_eV": 0.21, "growth_for_these_limits": "the best for each doping"}, "ground_state": {"method": "r²SCAN", "program": "our DFT code", "energy_above_hull_meV_per_atom": 67, "magnetic_order": "none"}, "notes_on_the_results": {"notes": ["Aligned by the mean electrostatic potential, HSE06's valence-band top lies 0.27 eV below r²SCAN's, and its conduction-band bottom 0.19 eV above r²SCAN's, whose gap is 1.23 eV with the supercell's settings. The chemical potentials are bounded by the crystal's competing phases, calculated in our DFT code with r²SCAN at 0 K. Any lower form of its own formula is ignored. These energies put the crystal 67 meV per atom above its competing phases of other formulas, so it is taken as level with them, which narrows the chemical potentials' range or fixes them. No growth is in equilibrium with so unstable a crystal. Its own atoms' chemical potentials are on average 0.07 eV higher than those that are used, and one element's may be many times that, which could shift a limit either way.", "p-type limit: 0.26 eV, counted from the valence-band top into the gap. With the Fermi level there, In on Zn (+) costs nothing. By HSE06's edges that is too near the edge to tell whether p-type doping is hindered. This is with chemical potentials, counted from the elements at 0 K, of −0.19 eV for Zn, −0.36 eV for In, −0.40 eV for P and −1.77 eV for S, in equilibrium with solid InP from the Materials Project, solid ZnS from the Materials Project, solid ZnP₂ from the Materials Project and solid Zn₃P₂ from the Materials Project.", "In that growth, with the Fermi level at the valence-band top, the formation energies, in the order in which the donors would pin it, are −0.26 eV for In on Zn (+), −0.19 eV for S on P (+), −0.01 eV for interstitial Zn (2+), 0.23 eV for the S vacancy (2+), 0.57 eV for In on S (3+), 0.49 eV for P on In (2+), 0.76 eV for Zn on S (2+), 1.43 eV for the P vacancy (3+), 1.43 eV for interstitial In (3+), 1.68 eV for Zn on P (3+), 1.14 eV for In on S (2+, spin 1/2), 2.52 eV for Zn on P (4+, spin 1/2), 3.27 eV for Zn on P (5+), 1.50 eV for the P vacancy (2+, spin 1/2), 2.57 eV for interstitial P (3+), 1.74 eV for Zn on P (2+, spin 1/2), 1.76 eV for interstitial In (2+, spin 1/2), 2.82 eV for P on Zn (3+), 1.07 eV for the P vacancy (+), 1.10 eV for P on In (+, spin 1/2), 2.39 eV for interstitial P (2+, spin 1/2), 2.83 eV for P on Zn (2+, spin 1/2), 1.64 eV for Zn on S (+, spin 1/2), 1.72 eV for In on S (+), 1.90 eV for interstitial In (+), 2.02 eV for Zn on P (+), 2.15 eV for interstitial P (+), 2.61 eV for P on Zn (+), 5.42 eV for S on Zn (2+), 3.24 eV for S on In (+) and 4.80 eV for S on Zn (+, spin 1/2). Where a defect costs more at a greater charge, by these energies it never takes that charge with the Fermi level in the gap. In on Zn (+) has 1 P at 2.48 Å and 3 S at 2.55 Å, where Zn had 1 P at 2.34 Å and 3 S at 2.45 Å.", "n-type limit: 0.21 eV, counted from the conduction-band bottom into the gap. With the Fermi level there, P on S (−) costs nothing. By HSE06's edges that is too near the edge to tell whether n-type doping is hindered. This is with chemical potentials, counted from the elements at 0 K, of −0.94 eV for Zn, −0.38 eV for In, −0.38 eV for P and −1.03 eV for S, in equilibrium with solid InP from the Materials Project, solid ZnS from the Materials Project, solid InS from the Materials Project and solid In₂S₃ from the Materials Project.", "In that growth, with the Fermi level at the conduction-band bottom, the formation energies, in the order in which the acceptors would pin it, are −0.21 eV for P on S (−), −0.25 eV for the Zn vacancy (2−), −0.07 eV for Zn on In (−), 0.45 eV for In on Zn (−), 1.52 eV for the In vacancy (3−), 2.18 eV for the P vacancy (3−), 1.79 eV for the In vacancy (2−, spin 1/2), 1.87 eV for the P vacancy (2−, spin 1/2), 2.30 eV for interstitial S (2−), 2.42 eV for the S vacancy (2−), 3.86 eV for In on S (3−), 3.87 eV for interstitial P (3−), 4.17 eV for Zn on P (3−), 6.04 eV for Zn on S (4−), 3.16 eV for In on P (2−), 1.58 eV for the P vacancy (−), 3.19 eV for In on S (2−, spin 1/2), 4.86 eV for Zn on S (3−, spin 1/2), 3.61 eV for interstitial P (2−, spin 1/2), 3.66 eV for Zn on P (2−, spin 1/2), 3.92 eV for Zn on S (2−), 2.03 eV for interstitial P (−), 2.27 eV for the S vacancy (−, spin 1/2), 2.83 eV for interstitial S (−, spin 1/2), 3.02 eV for In on S (−), 3.04 eV for In on P (−, spin 1/2), 3.23 eV for Zn on P (−) and 3.75 eV for Zn on S (−, spin 1/2). Where a defect costs more at a greater charge, by these energies it never takes that charge with the Fermi level in the gap. P on S (−) has 3 Zn at 2.35 Å and 1 In at 2.49 Å, where S had 3 Zn at 2.45 Å and 1 In at 2.54 Å.", "S on Zn (4+), S on Zn (3+), S on In (3+), S on In (2+), Zn on S (4+), Zn on S (3+), In on S (5+) and In on S (4+) are left out, since each doesn't hold that charge here, and takes electrons from the valence band or from distant atoms. Whether a defect holds a charge was tested only in PBEsol or r²SCAN, so a state that is left out might be held with the Fermi level between r²SCAN's band edge and HSE06's. The p-type limit lies beyond r²SCAN's own band edge, so such a state could pin the Fermi level sooner. A hole or an electron in a wide orbital that is made of a band's own states is taken to move with that band's edge from r²SCAN to HSE06. The formation energies above include that change, which is 0.55 eV for S on Zn (2+) and 0.27 eV for S on Zn (+, spin 1/2)."]}, "run_times": {"this_property": ["Our DFT code, r²SCAN single point (4 atoms, 108 k-points): 3 s on 4 vCPUs (AMD EPYC).", "Our DFT code, HSE06 single point (4 atoms, 196 k-points): 11 s on 16 vCPUs (AMD EPYC).", "Our DFT code, r²SCAN single point with band energies (4 atoms, 196 k-points, bands at 4 k-points): 3 s on 4 vCPUs (AMD EPYC).", "Our DFT code, r²SCAN DFPT Γ-point phonons, permittivity and Born charges with their ground state (4 atoms, 256 k-points, 864-point k-mesh for the density and further k-points of its own for the field's response): 21 s on 16 vCPUs (AMD EPYC).", "pydefect, finite-size charge corrections, 174 runs: 1 to 4 s each on 4 vCPUs (AMD EPYC), summing to 7.4 min.", "Its runs, timed or not, include those on the perfect crystal, and any on an element, but not those behind its hull of competing phases."]}}